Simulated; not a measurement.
{"material": "amorphous Si₅₈H₁₇N₁₅O₁₀ at 2.235 g/cm³", "nominal_atomic_percent": {"H": 17.0, "N": 15.0, "O": 10.0, "Si": 58.0}, "how_its_cells_were_made": "Learned potentials (NEPs) cooled 6 melts of about 113 atoms (starting temperature 3000 to 3400 K) at 6.6 to 7.5 K/ps, at the stated density. Of several coolings of each, the amorphous one of lowest energy was annealed by the learned potential PET-MAD. The amorphous ones were 6 from NEP89. VASP, in r²SCAN+rVV10 without spin, then relaxed each glass's atoms at 0 K. Springs hindered gas molecules from forming while it was hot, and O from bonding to C or H. The density is an input. So fast a quench leaves far more dangling bonds than a real film has, and the composition may really crystallise or unmix.", "cell": "Number 1 of 6. One cell's values scatter about the glass's.", "atoms_in_the_cell": {"H": 19, "N": 17, "O": 11, "Si": 65}, "structure": {"method": "A learned potential's quench, last relaxed in r²SCAN+rVV10 by our DFT code.", "cubic_cell_side_angstrom": 11.884, "positions_angstrom": {"H": [[4.29, 11.42, 7.79], [3.45, 5.88, 4.92], [5.57, 6.87, 9.77], [8.49, 5.45, 0.58], [7.54, 6.05, 2.87], [0.13, 8.64, 8.99], [4.04, 9.25, 6.71], [9.67, 6.3, 4.73], [3.13, 10.83, 9.66], [2.91, 2.73, 9.24], [6.19, 4.68, 7.39], [2.17, 7.88, 8.75], [6.68, 4.61, 4.61], [7.73, 8.37, 3.09], [3.91, 3.93, 5.43], [7.72, 7.03, 10.8], [7.75, 6.09, 5.62], [1.54, 4.12, 5.77], [3.72, 7.38, 8.88]], "N": [[4.66, 4.67, 1.53], [5.74, 11.19, 9.83], [4.39, 8.99, 11.03], [7.09, 9.41, 11.46], [2.8, 7.31, 9.32], [1.96, 8.04, 4.55], [5.77, 7.03, 0.52], [4.1, 7.32, 2.82], [1.64, 5.68, 3.01], [8.52, 11.37, 10.03], [3.06, 6.59, 0.19], [5.33, 9.63, 1.72], [5.54, 9.59, 4.51], [6.76, 0.09, 0.49], [5.24, 0.14, 2.89], [4.08, 11.61, 0.16], [6.45, 10.21, 7.15]], "O": [[5.85, 7.6, 6.44], [10.96, 2.52, 7.3], [0.68, 7.36, 6.77], [7.71, 6.6, 8.09], [8.32, 8.46, 6.31], [9.65, 3.39, 5.21], [11.37, 4.97, 6.4], [9.22, 5.57, 10.02], [10.31, 6.75, 7.99], [9.14, 4.41, 7.64], [0.7, 5.59, 8.65]], "Si": [[11.11, 1.46, 1.61], [9.13, 9.87, 9.25], [8.46, 11.27, 4.04], [11.2, 3.69, 2.13], [0.4, 8.17, 5.35], [2.93, 1.22, 5.67], [8.51, 8.49, 11.09], [0.81, 11.87, 8.43], [5.75, 11.54, 8.12], [7.47, 1.62, 1.07], [6.29, 3.93, 10.51], [11.47, 5.42, 0.53], [1.4, 1.24, 10.61], [0.16, 6.57, 2.46], [5.34, 11.37, 1.34], [5.95, 3.37, 2.0], [10.26, 3.8, 6.62], [11.67, 10.45, 5.46], [2.98, 8.02, 11.08], [8.31, 2.76, 11.08], [9.61, 11.41, 6.11], [7.38, 4.63, 3.3], [1.3, 0.58, 2.24], [2.76, 3.44, 6.26], [9.43, 4.82, 11.47], [11.72, 6.17, 7.43], [4.28, 10.68, 10.57], [9.34, 1.04, 9.8], [3.46, 3.85, 8.41], [1.56, 3.94, 2.65], [1.85, 5.34, 11.63], [10.49, 7.35, 4.06], [11.12, 0.85, 11.31], [9.08, 1.21, 2.73], [0.57, 10.55, 3.27], [2.61, 2.03, 3.49], [2.16, 5.54, 9.38], [5.33, 1.21, 5.59], [8.17, 9.88, 7.15], [4.53, 3.54, 0.15], [11.21, 10.42, 11.51], [9.07, 5.8, 8.45], [9.34, 3.4, 3.6], [6.8, 1.61, 7.36], [5.42, 9.18, 6.2], [2.25, 3.1, 0.27], [7.08, 11.09, 10.92], [9.04, 9.08, 3.14], [7.4, 7.13, 6.57], [1.81, 11.19, 6.3], [5.69, 8.73, 0.29], [4.4, 6.35, 1.37], [2.81, 6.68, 3.86], [9.99, 8.91, 1.0], [10.6, 0.98, 7.75], [4.93, 1.83, 3.36], [1.46, 9.59, 11.86], [2.5, 9.68, 4.21], [5.77, 3.55, 8.27], [0.34, 8.74, 1.76], [6.06, 11.29, 4.29], [11.45, 9.99, 9.24], [6.28, 6.24, 10.92], [2.35, 11.69, 0.33], [4.54, 9.02, 3.15]]}}, "density": {"method": "It's an input.", "g_per_cm3": 2.23}, "pressure": {"method": "The static pressure at that density, in r²SCAN+rVV10 by our DFT code.", "known_error": "It was within 1.5 GPa of VASP's in 19 films. It depends on the quench, and isn't a prediction of a deposited film's stress.", "gpa": 0.6}, "thermal_conductivity": {"method": "Calculated by the harmonic theory of Allen and Feldman, in r²SCAN+rVV10 without spin, by our plane-wave PAW DFT code. That relaxed the cell's atoms again at its volume, to 0.003 eV/Å, and found its force constants by perturbation theory, at 500 eV and the k-point (¼, ¼, ¼). They were interpolated to 4×4×4 wavevectors. The long-ranged forces of the Born charges are left out in this cell, where the filled and empty levels at that k-point, which may be a defect's, lie within 0.5 eV, and the levels there are smeared by 0.05 eV. A mode's diffusivity sums its couplings to the others by the heat flux, and we gave that sum's delta function a Gaussian's standard deviation of 1.3 meV, which is four spacings of the lower half of the modes. The modes have Bose–Einstein statistics, and the structure is frozen at every temperature. Anharmonicity, the long free paths of sound waves, any electrons' heat and a film's interfaces are left out.", "known_error": "It failed its check, and can read far too low. For 17 films of silicon nitride, silicon and carbon at room temperature, it gave a median 0.7 of the measured value, and 0.4 to 1.0 for eight in ten. It told them apart no better than one constant does. Hydrogenated silicon came out at a third of the measured value, and a bulk diamond-like carbon at under a tenth. Three carbon films read 0.8 to 1.5 at room temperature, and 0.4 to 0.9 at 100 K.", "at_300_k_w_per_m_k": 0.628, "along_x_y_and_z_at_300_k_w_per_m_k": [0.597, 0.646, 0.642], "by_temperature_w_per_m_k": {"100 K": 0.354, "150 K": 0.476, "200 K": 0.55, "250 K": 0.597, "300 K": 0.628, "400 K": 0.664, "500 K": 0.683, "600 K": 0.694}}, "run_times": ["r²SCAN+rVV10 relaxation, perturbation theory and Allen–Feldman sums in our DFT code (112 atoms): 682 s on 16 vCPUs (AMD EPYC)."]}